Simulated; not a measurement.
{"formula": "K4Ac3PaS8", "space_group": "R-3m", "property": "magnetic ground state among collinear orders", "method": {"name": "r²SCAN+rVV10", "program": "dft", "known_error": "On compounds of Ce, Yb and the actinides in our tests, it told rightly whether a magnet has a net moment or is an antiferromagnet in 29 of 41, and gave moments to 30 of 43 that have no magnetic order."}, "notes": ["The moments are spins alone, and a site's is that within a sphere whose radius is about 0.4 of its atom's shortest bond.", "The values with spin–orbit coupling rest on a further run, with no atom moved and the spins started along c. All the others leave it out.", "Few compounds of Pa have been made, so a missing competing phase is likelier than usual.", "A partly filled 5f shell has several states in r²SCAN, and a calculation can end in one that is up to 0.1 eV per atom above the lowest, with another gap and another ranking of the magnetic orders.", "The moments on protactinium are the spins alone, without the orbital moment, which opposes the spin and is usually as large or larger. The real moments on protactinium, and their order, may be quite different, or they may vanish.", "r²SCAN+rVV10 can give a metal moments that are too large, or that the real one lacks, and can choose the wrong order."], "caution": "Some of these results are doubtful; see the notes after them.", "values": {"magnetic_order": "antiferromagnetic", "kind_of_order_is_decided_in_this_method": false, "net_moment_μB_per_formula_unit": 0.0, "site_moments_μB": {"Pa": [1.28, -1.28]}, "with_spin_orbit": {"sizes_of_spin_moments_μB": {"Pa": 1.16}}, "without_it_on_the_same_k_points": {"sizes_of_spin_moments_μB": {"Pa": 1.28}}, "list_of_orders": [{"order": "the ground state's order (spins opposed in none of the Pa–Pa pairs at 8.66 Å and all at 8.84 Å)", "energy_meV_per_magnetic_atom": -3.5}, {"order": "parallel spins", "energy_meV_per_magnetic_atom": 0}, {"order": "spins opposed in 2/3 of the Pa–Pa pairs at 8.66 Å and 2/3 at 8.84 Å", "energy_meV_per_magnetic_atom": 10.7}, {"order": "spins opposed in 2/3 of the Pa–Pa pairs at 8.66 Å and 1/3 at 8.84 Å", "energy_meV_per_magnetic_atom": 12.0}]}, "structure": {"cell": {"a": 8.657, "c": 21.877}, "sites": [["K", "3a", 0, 0, 0], ["K", "9e", 0.5, 0, 0], ["Ac", "9d", 0.5, 0, 0.5], ["Pa", "3b", 0, 0, 0.5], ["S", "6c", 0, 0, 0.2412], ["S", "18h", 0.1579, 0.8421, 0.5714]], "relaxed_in": "r²SCAN+rVV10", "starting_structure": "a calculated one from the Alexandria database"}, "ground_state": {"method": "r²SCAN+rVV10", "program": "dft", "energy_above_hull_meV_per_atom": 44}, "notes_on_the_results": {"notes": ["By their coarse meshes of k-points, the list's energies can be several meV off.", "The magnetic order is undecided, since the lowest states are too close to rank with confidence. One of them has a net moment of 1.9 μB per formula unit, and the values are for another. Spins are parallel out to 8.66 Å, and opposed in all of the Pa–Pa pairs at 8.84 Å and in all at 12.37 Å. The spins form alternating (001) layers, 7.3 Å apart. With its spins parallel, the net moment is 1.90 μB per formula unit, which counts the spin outside the spheres too.", "This is the lowest state found from 11 collinear starts. The list's distances and energies, per Pa, are from rougher runs with fewer k-points, on one structure close to the final one. With the two compared states relaxed and with the full k-points, this state lies 3.0 meV per Pa below parallel spins.", "The starting structure's symmetry leaves electrons in a partly filled degenerate level, so strains that split it were tried too, and led to this state. Parallel spins weren't found with the same distortion, so the small difference between the two may hold more than a coupling of the spins.", "Spin–orbit coupling, which the search of orders leaves out, splits an f shell's levels by itself, so the real crystal may gain nothing by distorting.", "The ground state's Fermi level lies about 0.5 eV above a gap of about 2.7 eV, with 4 electrons between them for every 32 atoms. r²SCAN puts the filled 5f levels of protactinium too high and the empty ones too low, which can close a gap.", "Spin–orbit coupling takes the ground state's density of states at the Fermi level from 0.27 to 0.33 per eV per atom."]}}